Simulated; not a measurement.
{"formula": "Na2CuSi4O10", "space_group": "P-1", "property": "refractive index and optical absorption", "method": {"name": "r²SCAN by independent particles, moved to HSE06's gap, without excitons, local fields, phonons or spin–orbit coupling", "program": "dft", "known_error": "We have no test on magnets, and in our tests on 54 other crystals with direct gaps over 1.2 eV, it missed the refractive index measured below the gap by 3% on average."}, "notes": ["The onsets share the error of HSE06's gap. In our tests on nine magnetic oxides of copper, HSE06's gap was always wider than the measured one, by 1.4 eV on average.", "Coordinates of k are in the reciprocal axes of the conventional cell.", "The remaining notes are on the crystal's structure and ground state.", "r²SCAN can choose the wrong magnetic order, or give one to a crystal that really has none."], "caution": "Some of these results are doubtful; see the notes after them.", "structure": {"cell": {"a": 6.934, "b": 7.603, "c": 9.723, "alpha": 105.57, "beta": 98.66, "gamma": 115.01}, "sites": [["Na", "2i", 0.187, 0.2758, 0.0243], ["Na", "2i", 0.1854, 0.6421, 0.4207], ["Cu", "2i", 0.3115, 0.3566, 0.5731], ["Si", "2i", 0.0647, 0.8718, 0.7512], ["Si", "2i", 0.2751, 0.6447, 0.8524], ["Si", "2i", 0.354, 0.1057, 0.2648], ["Si", "2i", 0.4557, 0.7476, 0.1908], ["O", "2i", 0.0346, 0.2757, 0.4197], ["O", "2i", 0.1007, 0.0512, 0.1804], ["O", "2i", 0.1103, 0.75, 0.8588], ["O", "2i", 0.165, 0.4318, 0.7144], ["O", "2i", 0.2911, 0.0931, 0.7981], ["O", "2i", 0.3202, 0.6121, 0.0115], ["O", "2i", 0.3411, 0.8846, 0.2611], ["O", "2i", 0.433, 0.5815, 0.2658], ["O", "2i", 0.458, 0.2749, 0.4299], ["O", "2i", 0.4866, 0.1782, 0.1478]], "relaxed_in": "r²SCAN", "starting_structure": "a measured one from the Crystallography Open Database"}, "values": {"refractive_index_at_long_wavelengths": 1.54, "electronic_permittivity": 2.38, "refractive_index_at_589_nm": 1.55, "refractive_index_at_589_nm_by_polarisation": {"at 33° from b": 1.53, "at 14° from a": 1.56, "at 28° from c": 1.57}, "birefringence_at_long_wavelengths": 0.04, "birefringence_at_589_nm": 0.044, "abbe_number": 70, "onset_of_direct_absorption_at_1_per_μm_eV": 4.68, "onset_above_band_gap_eV": 0.06, "onset_of_direct_absorption_at_10_per_μm_eV": 5.95, "direct_absorption_at_589_nm_per_μm": 0, "efficiency_of_an_ideal_solar_cell_0.5_μm_thick_by_direct_absorption_percent": 0.0}, "ground_state": {"method": "r²SCAN", "program": "dft", "energy_above_hull_meV_per_atom": 7, "magnetic_order": "antiferromagnetic", "kind_of_order_is_decided_in_this_method": false}, "notes_on_the_results": {"notes": ["Every transition is moved up by 2.47 eV, which makes the least direct gap 4.66 eV, as in HSE06. The band gap in HSE06 is 4.62 eV, and without phonons nothing is absorbed between the two.", "The transition across r²SCAN's least direct gap, at the zone-boundary point k = (0.5, −0.5, 0), is forbidden or nearly so: its Kane energy 2|p|²/m is under 0.01 eV. No transition at that point up to 3.0 eV higher has a mean Kane energy of 1 eV.", "Some polarisation reaches 1 per μm at 4.66 eV, but from 4.94 to 5.15 eV none does, and only at 7.39 eV do they all. The first polarisation lies at 22° from b and the last at 26° from b, 47° apart. In between, the strongest absorption falls back to 0.00 per μm, at 5.38 eV.", "Up to 12 eV, the mean ε₂, smoothed, has a peak of 0.67 at 6.6 eV.", "The shift exceeds the gap that it corrects, so the strength of the absorption near the edge is uncertain. Where that absorption is strong, the index is uncertain too, even at long wavelengths. In a magnet one shift for all transitions is crude, and those within an ion's own shell, which colour many such crystals, are missing.", "A weaker band lies below the main absorption, and the onset at 1 per μm may be either's.", "The remaining notes are on the crystal's structure and ground state.", "The magnetic order is undecided, since the lowest states are too close to rank with confidence.", "The gap depends on the order: in r²SCAN and on the same k-points, another state, with a net moment of 1.0 μB per formula unit, has a gap that is 0.06 eV narrower.", "Without a U, the gap in r²SCAN of a compound with moments on an open d shell can be several times too narrow."]}, "run_times": {"this_property": ["HSE06 single point with band energies (34 atoms, 18 k-points, bands at 6 k-points, spin-polarised): 2.3 min on 16 vCPUs (AMD EPYC).", "r²SCAN single point with independent-particle optics, 2 runs (34 atoms, 100 k-points, spin-polarised): 2.3 min (1 k-point for the optics, 47 empty bands) and 53 min (95 empty bands) on 16 vCPUs (AMD EPYC).", "Together these used 15 vCPU-hours."]}}